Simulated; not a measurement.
{"material": "BiAl₀.₇₅Y₀.₂₅O₃/SrSn₀.₅Ti₀.₅O₃ on SrTiO₃(001)", "family": "junctions of perovskite oxides", "design": {"substrate": "SrTiO3", "face": "001", "first": "BiAl0.75Y0.25O3", "second": "SrSn0.5Ti0.5O3"}, "junction": "BiAl₀.₇₅Y₀.₂₅O₃/SrSn₀.₅Ti₀.₅O₃ on SrTiO₃(001)", "structure": "perovskite", "substrate": "SrTiO₃", "face": "(001)", "method": {"program": "dft", "version": "0.2.0 for most permittivities and relaxations of superlattices", "settings": "PAW at 520 eV. Each layer is relaxed in r²SCAN as a strained bulk crystal. Its band edges are those of a dielectric-dependent hybrid, which is PBE0 with its share of exact exchange set once to the inverse of the layer's electronic permittivity in r²SCAN. r²SCAN adds the shifts from a finer k-mesh and from spin–orbit coupling. The potentials at the atoms of an r²SCAN superlattice line up the two layers, whose middles are held while the interfaces relax, and the barriers are the mean of its two interfaces'."}, "check_against_measurements": {"summary": "The barrier for holes was compared with five measured junctions (Schafranek et al., 2011; Treske et al., 2015; Baniecki et al., 2017; Kim et al., 2019; Hoffmann et al., 2026), which are too few for a verdict. Two of the five are photoemission values that their authors think 0.3 and 0.4 eV too small, and two more junctions were left out since laboratories disagree. Its mean error was 0.58 eV in a value, more than the measured values' mean size of 0.34 eV, and 0.43 eV in a change between two junctions, which beats predicting no change (0.73 eV) only through one of the five. Two barriers calculated as 1.1 eV were measured as 0.16 and 0.30 eV, and one calculated as −0.54 eV as 0.15 eV. HSE06, which hadn't been chosen beforehand, did better on the same five, with 0.37 eV in a value and 0.16 eV in a change. The barrier for electrons did worse than predicting no change, with a mean error of 1.2 eV on six junctions, whose values were derived from valence offsets and gaps, or from tunnelling fits that their authors call underestimates (Kim et al., 2017 and 2019; Cho et al., 2021). Alloys and the gaps are unchecked.", "properties": {"barrier for holes": {"bar": "missed, with too few cases, an error in a change of 0.43 eV, against a bar of 0.35 and 0.73 for predicting no change, and an error in a value of 0.58 eV, against a bar of 0.17", "least_change_taken_as_resolved": "0.75 eV"}}, "failed": {"barrier for electrons": "an error in a change of 0.83 eV, against a bar of 0.13 and 0.27 for predicting no change"}}, "warnings": "An alloy is one small ordered cell, the interfaces are undoped, and the atoms don't vibrate. Whether a layer could be grown, or would relax its strain, separate or take another structure, is untested. Each bulk layer keeps a centre of inversion, so a ferroelectric is calculated unpolarised. The superlattice's free planes can polarise. In five junctions with a titanate, barring their moves in the plane changed the r²SCAN line-up by up to 0.05 eV. Relaxed in the DFT code's r²SCAN, eleven alloys' lattice constants lay from 0.1% below to 0.8% above the interpolated ones, so an alloy's strains can be out by that much. Two B cations in equal amounts are in rock-salt order, whose gap may be far from a random alloy's. The layers share an AO plane at one interface and a BO₂ plane at the other, and the barriers are the mean of the two. Those planes leave no charge even where the cations' valences differ, so any electron gas is left out.", "definitions": "The barrier for electrons is the second layer's conduction edge less the first's, and that for holes is the first's valence edge less the second's. Of the four methods, the last is the result, and the only one that the check against measurements speaks of. The substrate only sets the lattice in the plane. Strain is positive under tension, against a lattice that in an alloy is interpolated linearly between calculated ones.", "barriers_from_the_first_layer_into_the_second_eV": {"r²SCAN": {"electrons": 0.122, "holes": 0.687}, "HSE06": {"electrons": 0.417, "holes": 0.88}, "dielectric-dependent hybrid": {"electrons": 0.514, "holes": 1.106}, "that hybrid with spin–orbit coupling": {"electrons": 1.034, "holes": 1.064}}, "calculated_alignment": "straddling (type I)", "layers": [{"material": "BiAl₀.₇₅Y₀.₂₅O₃", "is_an_ordered_model_of_an_alloy": true, "strains_along_the_cell_vectors_in_the_plane_percent": [0.35, 0.35], "principal_strains_in_the_plane_percent": [0.35, 0.35], "strain_along_the_growth_percent": 0.91, "mean_bonds_A": {"Al–O": 1.952, "Y–O": 2.209}, "mean_B_O_B_angles_degrees": {"in the plane": 152.1, "across the plane": 153.4}, "electronic_permittivity_r2scan": 5.79, "share_of_exact_exchange": 0.173, "orbitals_of_the_edges_r2scan": {"valence": {"O 2s": 0.007, "O 2p": 0.844, "Bi 6s": 0.124, "Bi 6p": 0.014}, "conduction": {"O 2s": 0.118, "O 2p": 0.166, "Y 5s": 0.011, "Y 4d": 0.047, "Bi 6p": 0.648}}, "gap_eV": {"r²SCAN": 2.894, "HSE06": 3.539, "dielectric-dependent hybrid": 3.689, "that hybrid with spin–orbit coupling": 3.207}, "structure_before_relaxing_A": {"symbols": ["O", "O", "O", "O", "O", "O", "O", "O", "O", "O", "O", "O", "Al", "Al", "Al", "Y", "Bi", "Bi", "Bi", "Bi"], "cell": [[5.524, 0.0, 0.0], [0.0, 5.524, 0.0], [0.0, 0.0, 7.768923]], "positions": [[1.2429, 1.5191, -0.194229], [4.0049, 1.2429, 0.194229], [1.5191, 4.2811, -0.194229], [4.2811, 4.0049, 0.194229], [0.276191, 0.0, 1.942231], [2.485809, 2.762, 1.942231], [1.2429, 1.5191, 4.078691], [4.0049, 1.2429, 3.690232], [1.5191, 4.2811, 4.078691], [4.2811, 4.0049, 3.690232], [-0.276191, 0.0, 5.826692], [3.038191, 2.762, 5.826692], [0.0, 0.0, 0.0], [2.762, 2.762, 0.0], [0.0, 0.0, 3.884461], [2.762, 2.762, 3.884461], [2.762, 0.0, 1.942231], [0.0, 2.762, 1.942231], [2.762, 0.0, 5.826692], [0.0, 2.762, 5.826692]]}, "structure_after_relaxing_A": {"symbols": ["O", "O", "O", "O", "O", "O", "O", "O", "O", "O", "O", "O", "Al", "Al", "Al", "Y", "Bi", "Bi", "Bi", "Bi"], "cell": [[5.524, 0.0, 0.0], [0.0, 5.524, 0.0], [0.058269, 0.075147, 7.855582]], "positions": [[1.325738, 1.527639, 7.498863], [3.978165, 1.214658, 0.319779], [1.604104, 4.384489, 7.535803], [4.256531, 4.071508, 0.356719], [0.450658, 0.160767, 1.886323], [2.309673, 2.781641, 1.77664], [0.913547, 1.659428, 4.108841], [4.009087, 1.001289, 3.47726], [1.573182, 4.597858, 4.378321], [4.668721, 3.939719, 3.746741], [5.131611, -0.08562, 5.969259], [3.272595, 2.817506, 6.078942], [0.0, 0.0, -0.0], [2.762, 2.762, 0.0], [0.029134, 0.037573, 3.927791], [2.791134, 2.799573, 3.927791], [2.913504, -0.105133, 1.784009], [0.066685, 2.42072, 1.992002], [2.668765, 0.18028, 6.071573], [-0.008416, 3.178427, 5.86358]]}}, {"material": "SrSn₀.₅Ti₀.₅O₃", "is_an_ordered_model_of_an_alloy": true, "strains_along_the_cell_vectors_in_the_plane_percent": [-1.76, -1.76], "principal_strains_in_the_plane_percent": [-1.76, -1.76], "strain_along_the_growth_percent": 1.92, "mean_bonds_A": {"Sn–O": 2.041, "Ti–O": 1.953}, "mean_B_O_B_angles_degrees": {"in the plane": 160.3, "across the plane": 180.0}, "electronic_permittivity_r2scan": 4.53, "share_of_exact_exchange": 0.221, "orbitals_of_the_edges_r2scan": {"valence": {"O 2p": 0.997}, "conduction": {"O 2s": 0.096, "O 2p": 0.072, "Sn 5s": 0.183, "Ti 3d": 0.643}}, "gap_eV": {"r²SCAN": 3.704, "HSE06": 4.837, "dielectric-dependent hybrid": 5.309, "that hybrid with spin–orbit coupling": 5.305}, "structure_before_relaxing_A": {"symbols": ["O", "O", "O", "O", "O", "O", "O", "O", "O", "O", "O", "O", "Sn", "Ti", "Ti", "Sn", "Sr", "Sr", "Sr", "Sr"], "cell": [[5.524, 0.0, 0.0], [0.0, 5.524, 0.0], [0.0, 0.0, 8.038215]], "positions": [[1.2429, 1.5191, -0.200933], [4.0049, 1.2429, 0.200933], [1.5191, 4.2811, -0.200933], [4.2811, 4.0049, 0.200933], [0.27623, 0.0, 2.009554], [2.48577, 2.762, 2.009554], [1.5191, 1.2429, 4.220041], [4.2811, 1.5191, 3.818174], [1.2429, 4.0049, 4.220041], [4.0049, 4.2811, 3.818174], [-0.27623, 0.0, 6.028661], [3.03823, 2.762, 6.028661], [0.0, 0.0, 0.0], [2.762, 2.762, 0.0], [0.0, 0.0, 4.019108], [2.762, 2.762, 4.019108], [2.762, 0.0, 2.009554], [0.0, 2.762, 2.009554], [2.762, 0.0, 6.028661], [0.0, 2.762, 6.028661]]}, "structure_after_relaxing_A": {"symbols": ["O", "O", "O", "O", "O", "O", "O", "O", "O", "O", "O", "O", "Sn", "Ti", "Ti", "Sn", "Sr", "Sr", "Sr", "Sr"], "cell": [[5.524, 0.0, 0.0], [0.0, 5.524, 0.0], [-0.000105, 3.9e-05, 8.105382]], "positions": [[1.173847, 1.653649, 8.105172], [3.870266, 1.173962, 1.5e-05], [1.653629, 4.350077, 8.105368], [4.350047, 3.87039, 0.00021], [0.000401, 0.000408, 2.068206], [2.761546, 2.761611, 1.984485], [1.587995, 1.10841, 4.052901], [4.415682, 1.588057, 4.052676], [1.108213, 3.935982, 4.052706], [3.9359, 4.415629, 4.052481], [5.523494, -0.000369, 6.037176], [2.762349, 2.762428, 6.120897], [-0.0, -0.0, -0.0], [2.762, 2.762, 0.0], [-5.3e-05, 2e-05, 4.052691], [2.761947, 2.76202, 4.052691], [2.761871, 6.5e-05, 2.026402], [7.7e-05, 2.761955, 2.026289], [2.762024, -2.6e-05, 6.07898], [-0.000182, 2.762084, 6.079093]]}}], "superlattice": {"thicknesses_A": {"BiAl₀.₇₅Y₀.₂₅O₃": 21.6, "SrSn₀.₅Ti₀.₅O₃": 26.3}, "atoms_held": [1, 3, 6, 8, 11, 14, 17, 20, 23, 26, 29, 31, 34, 36, 39, 42, 45, 48, 51, 53, 56, 59, 63, 66, 70, 73, 76, 79, 82, 85, 89, 92, 95, 98, 102, 105, 108, 111, 115, 118], "structure_before_relaxing_A": {"symbols": ["O", "O", "O", "O", "O", "O", "O", "O", "O", "O", "O", "O", "O", "O", "O", "O", "O", "O", "O", "O", "O", "O", "O", "O", "O", "O", "O", "O", "O", "O", "O", "O", "O", "Al", "Al", "Al", "Al", "Al", "Al", "Al", "Al", "Y", "Y", "Y", "Bi", "Bi", "Bi", "Bi", "Bi", "Bi", "Bi", "Bi", "Bi", "Bi", "Bi", "O", "O", "O", "O", "O", "O", "O", "O", "O", "O", "O", "O", "O", "O", "O", "O", "O", "O", "O", "O", "O", "O", "O", "O", "O", "O", "O", "O", "O", "O", "O", "O", "O", "O", "O", "O", "O", "O", "O", "Sn", "Sn", "Sn", "Ti", "Ti", "Ti", "Ti", "Ti", "Ti", "Ti", "Sn", "Sn", "Sn", "Sr", "Sr", "Sr", "Sr", "Sr", "Sr", "Sr", "Sr", "Sr", "Sr", "Sr", "Sr", "Sr"], "cell": [[5.524, 0.0, 0.0], [0.0, 5.524, 0.0], [0.159899, 0.206781, 47.945342]], "positions": [[1.427368, 1.659273, 47.588623], [1.325738, 1.527639, 7.498863], [1.384007, 1.602786, 15.354445], [4.036434, 1.289805, 8.175361], [4.094703, 1.364952, 16.030943], [1.705734, 4.516123, 47.625563], [1.604104, 4.384489, 7.535803], [1.662373, 4.459636, 15.391385], [4.3148, 4.146655, 8.212301], [4.373069, 4.221802, 16.067883], [0.450658, 0.160767, 1.886323], [0.508927, 0.235914, 9.741905], [0.567196, 0.311061, 17.597487], [2.309673, 2.781641, 1.77664], [2.367942, 2.856788, 9.632222], [2.426211, 2.931935, 17.487804], [0.913547, 1.659428, 4.108841], [0.971816, 1.734575, 11.964423], [1.030085, 1.809722, 19.820005], [4.009087, 1.001289, 3.47726], [4.067356, 1.076436, 11.332842], [4.125625, 1.151583, 19.188424], [1.573182, 4.597858, 4.378321], [1.631451, 4.673005, 12.233903], [1.68972, 4.748152, 20.089485], [4.668721, 3.939719, 3.746741], [4.72699, 4.014866, 11.602323], [4.785259, 4.090013, 19.457905], [5.131611, 5.43838, 5.969259], [5.18988, 5.513527, 13.824841], [3.272595, 2.817506, 6.078942], [3.330864, 2.892653, 13.934524], [3.389133, 2.9678, 21.790106], [0.0, 0.0, 0.0], [0.058269, 0.075147, 7.855582], [0.116538, 0.150294, 15.711164], [2.820269, 2.837147, 7.855582], [2.878538, 2.912294, 15.711164], [0.029134, 0.037573, 3.927791], [0.087403, 0.11272, 11.783373], [0.145672, 0.187867, 19.638955], [2.791134, 2.799573, 3.927791], [2.849403, 2.87472, 11.783373], [2.907672, 2.949867, 19.638955], [2.913504, 5.418867, 1.784009], [2.971773, 5.494014, 9.639591], [3.030042, 5.569161, 17.495173], [0.066685, 2.42072, 1.992002], [0.124954, 2.495867, 9.847584], [0.183223, 2.571014, 17.703166], [2.668765, 0.18028, 6.071573], [2.727034, 0.255427, 13.927155], [5.515584, 3.178427, 5.86358], [0.049853, 3.253574, 13.719162], [0.108122, 3.328721, 21.574744], [1.334166, 1.860274, 23.628986], [1.334061, 1.860313, 31.734368], [1.333956, 1.860352, 39.83975], [4.03048, 1.380626, 23.629211], [4.030375, 1.380665, 31.734593], [4.03027, 1.380704, 39.839975], [3.870266, 1.173962, 1.5e-05], [1.813948, 4.556702, 23.629182], [1.813843, 4.556741, 31.734564], [1.813738, 4.55678, 39.839946], [4.510261, 4.077054, 23.629406], [4.510156, 4.077093, 31.734788], [4.510051, 4.077132, 39.84017], [4.350047, 3.87039, 0.00021], [0.160615, 0.207072, 25.697402], [0.16051, 0.207111, 33.802784], [0.160405, 0.20715, 41.908166], [2.92176, 2.968275, 25.613681], [2.921655, 2.968314, 33.719063], [2.92155, 2.968353, 41.824445], [1.748209, 1.315074, 27.682097], [1.748104, 1.315113, 35.787479], [1.747999, 1.315152, 43.892861], [4.575896, 1.794721, 27.681872], [4.575791, 1.79476, 35.787254], [4.575686, 1.794799, 43.892636], [1.268427, 4.142646, 27.681902], [1.268322, 4.142685, 35.787284], [1.268217, 4.142724, 43.892666], [4.096114, 4.622293, 27.681677], [4.096009, 4.622332, 35.787059], [4.095904, 4.622371, 43.892441], [0.159813, 0.206256, 21.56099], [0.159708, 0.206295, 29.666372], [0.159603, 0.206334, 37.771754], [0.159498, 0.206373, 45.877136], [2.922563, 2.969092, 29.750093], [2.922458, 2.969131, 37.855475], [2.922353, 2.96917, 45.960857], [0.160214, 0.206664, 23.629196], [0.160109, 0.206703, 31.734578], [0.160004, 0.206742, 39.83996], [2.922214, 2.968664, 23.629196], [2.922109, 2.968703, 31.734578], [2.922004, 2.968742, 39.83996], [2.762, 2.762, -0.0], [0.160161, 0.206684, 27.681887], [0.160056, 0.206723, 35.787269], [0.159951, 0.206762, 43.892651], [2.922161, 2.968684, 27.681887], [2.922056, 2.968723, 35.787269], [2.921951, 2.968762, 43.892651], [2.922085, 0.206729, 25.655598], [2.92198, 0.206768, 33.76098], [2.921875, 0.206807, 41.866362], [0.160291, 2.968619, 25.655485], [0.160186, 2.968658, 33.760867], [0.160081, 2.968697, 41.866249], [2.922343, 0.206599, 21.602794], [2.922238, 0.206638, 29.708176], [2.922133, 0.206677, 37.813558], [2.922028, 0.206716, 45.91894], [0.160032, 2.968748, 29.708289], [0.159927, 2.968787, 37.813671], [0.159822, 2.968826, 45.919053]]}, "structure_after_relaxing_A": {"symbols": ["O", "O", "O", "O", "O", "O", "O", "O", "O", "O", "O", "O", "O", "O", "O", "O", "O", "O", "O", "O", "O", "O", "O", "O", "O", "O", "O", "O", "O", "O", "O", "O", "O", "Al", "Al", "Al", "Al", "Al", "Al", "Al", "Al", "Y", "Y", "Y", "Bi", "Bi", "Bi", "Bi", "Bi", "Bi", "Bi", "Bi", "Bi", "Bi", "Bi", "O", "O", "O", "O", "O", "O", "O", "O", "O", "O", "O", "O", "O", "O", "O", "O", "O", "O", "O", "O", "O", "O", "O", "O", "O", "O", "O", "O", "O", "O", "O", "O", "O", "O", "O", "O", "O", "O", "O", "Sn", "Sn", "Sn", "Ti", "Ti", "Ti", "Ti", "Ti", "Ti", "Ti", "Sn", "Sn", "Sn", "Sr", "Sr", "Sr", "Sr", "Sr", "Sr", "Sr", "Sr", "Sr", "Sr", "Sr", "Sr", "Sr"], "cell": [[5.524, 0.0, 0.0], [0.0, 5.524, 0.0], [0.159899, 0.206781, 47.945342]], "positions": [[1.679167, 1.379664, 47.704984], [1.325738, 1.527639, 7.498863], [1.382918, 1.589636, 15.331994], [4.036434, 1.289805, 8.175361], [4.119959, 1.389505, 16.015936], [1.520662, 4.266461, 47.700128], [1.604104, 4.384489, 7.535803], [1.648581, 4.446639, 15.39116], [4.3148, 4.146655, 8.212301], [4.367266, 4.225683, 16.059217], [0.434445, 0.125108, 1.90919], [0.508927, 0.235914, 9.741905], [0.537118, 0.350016, 17.575546], [2.442671, 2.514377, 1.762228], [2.367942, 2.856788, 9.632222], [2.423359, 2.831557, 17.450881], [0.930188, 1.660351, 4.088073], [0.971816, 1.734575, 11.964423], [1.008873, 1.853765, 19.792533], [4.054007, 1.07809, 3.409295], [4.067356, 1.076436, 11.332842], [4.105404, 1.163306, 19.194696], [1.564062, 4.625072, 4.386682], [1.631451, 4.673005, 12.233903], [1.70581, 4.775057, 19.867608], [4.674085, 3.938274, 3.796038], [4.72699, 4.014866, 11.602323], [4.765578, 4.119504, 19.480981], [5.12583, 5.450412, 5.973353], [5.18988, 5.513527, 13.824841], [3.260496, 2.798488, 6.070794], [3.330864, 2.892653, 13.934524], [3.374472, 2.956219, 21.745229], [0.055301, -0.082288, -0.142455], [0.058269, 0.075147, 7.855582], [0.096345, 0.153523, 15.693899], [2.820269, 2.837147, 7.855582], [2.891575, 2.937091, 15.696665], [0.019333, 0.03408, 3.918519], [0.087403, 0.11272, 11.783373], [0.178305, 0.213344, 19.555107], [2.771521, 2.881709, 3.921698], [2.849403, 2.87472, 11.783373], [2.873319, 3.002702, 19.588381], [2.740464, 5.753025, 1.565615], [2.971773, 5.494014, 9.639591], [2.980302, 5.670605, 17.515261], [-0.021736, 2.339704, 2.038544], [0.124954, 2.495867, 9.847584], [0.169362, 2.607278, 17.640121], [2.650731, 0.21483, 6.081446], [2.727034, 0.255427, 13.927155], [5.494481, 3.196715, 5.856761], [0.049853, 3.253574, 13.719162], [0.069087, 3.345613, 21.452769], [1.433852, 1.845584, 23.462924], [1.334061, 1.860313, 31.734368], [1.336426, 1.854055, 39.814406], [4.098438, 1.468017, 23.895652], [4.030375, 1.380665, 31.734593], [4.039017, 1.375613, 39.860853], [4.261043, 1.298612, 0.153351], [1.792664, 4.557197, 23.529649], [1.813843, 4.556741, 31.734564], [1.825761, 4.550803, 39.807431], [4.477189, 4.186572, 23.876691], [4.510156, 4.077093, 31.734788], [4.511947, 4.067172, 39.857736], [4.148522, 4.137295, 0.0154], [0.351375, 0.250418, 25.730662], [0.16051, 0.207111, 33.802784], [0.250005, 0.159539, 41.911542], [2.757951, 3.001688, 25.656136], [2.921655, 2.968314, 33.719063], [2.857668, 2.954616, 41.813965], [1.756839, 1.330614, 27.785859], [1.748104, 1.315113, 35.787479], [1.741768, 1.303851, 43.954128], [4.56406, 1.782714, 27.633009], [4.575791, 1.79476, 35.787254], [4.576065, 1.746308, 43.819697], [1.285285, 4.156589, 27.771066], [1.268322, 4.142685, 35.787284], [1.30612, 4.122038, 44.01105], [4.132333, 4.60572, 27.632159], [4.096009, 4.622332, 35.787059], [4.120612, 4.572745, 43.813089], [-0.152947, 0.091433, 21.606045], [0.113075, 0.220701, 29.675771], [0.159603, 0.206334, 37.771754], [0.029549, 0.187773, 45.900979], [2.969905, 2.98276, 29.764865], [2.922458, 2.969131, 37.855475], [3.11247, 2.886921, 45.919945], [0.171811, 0.275096, 23.66498], [0.160109, 0.206703, 31.734578], [0.167636, 0.196081, 39.850174], [2.966477, 3.015544, 23.720108], [2.922109, 2.968703, 31.734578], [2.916174, 2.9626, 39.825418], [2.754798, 2.85593, -0.156533], [0.194614, 0.214851, 27.698389], [0.160056, 0.206723, 35.787269], [0.159432, 0.165893, 43.947845], [2.928471, 2.976114, 27.711192], [2.922056, 2.968723, 35.787269], [2.939492, 2.932885, 43.854794], [2.937317, 0.211845, 25.707617], [2.92198, 0.206768, 33.76098], [2.924361, 0.193726, 41.855213], [0.1818, 2.981333, 25.686866], [0.160186, 2.968658, 33.760867], [0.173396, 2.958854, 41.868141], [2.873728, 0.37986, 21.700492], [2.943044, 0.19157, 29.724583], [2.922133, 0.206677, 37.813558], [2.953914, 0.170277, 45.864707], [0.157356, 2.95685, 29.720205], [0.159927, 2.968787, 37.813671], [0.18321, 2.862258, 45.945592]]}}, "run_times": ["r²SCAN relaxation of a strained layer in the DFT code, 4 runs (20 atoms): 28 to 128 s each on 16 vCPUs (AMD EPYC, Intel Xeon).", "r²SCAN bands and permittivity of a strained layer in the DFT code, 2 runs (20 atoms): 90 to 109 s each on 16 vCPUs (AMD EPYC, Intel Xeon).", "r²SCAN, HSE06, dielectric-dependent hybrid and spin–orbit levels of a strained layer in the DFT code, 2 runs (20 atoms): 226 to 252 s each on 16 vCPUs (AMD EPYC).", "r²SCAN relaxation of the superlattice (120 atoms): 429 s on 16 vCPUs (Intel Xeon)."]}